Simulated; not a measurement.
{"formula": "La6Mg23Sb", "space_group": "Fm-3m", "property": "vacancy", "of": {"defect": "Sb vacancy", "charge": 0}, "method": {"name": "r²SCAN supercell, relaxed in a fixed cell", "program": "dft", "known_error": "In 25 pure metals the vacancy's energy was 0.3 eV from the measured one on average and up to 1.1 eV off; no alloy or metallic compound was checked, and of magnetic compounds only two oxides, whose O vacancies were 0.3 and 0.9 eV too high."}, "notes": ["It is in a supercell of 60 atoms that repeats every 10.4 Å.", "Its cell was run without spin, so no moment was looked for.", "In the compound the chemical potential of Sb is at most its element's, and wherever it is lower, the vacancy costs less by as much.", "The values leave out spin–orbit coupling."], "structure": {"cell": {"a": 14.712}, "sites": [["La", "24e", 0.2832, 0, 0], ["Mg", "4a", 0, 0, 0], ["Mg", "24d", 0, 0.25, 0.25], ["Mg", "32f", 0.1239, 0.1239, 0.1239], ["Mg", "32f", 0.328, 0.328, 0.328], ["Sb", "4b", 0.5, 0.5, 0.5]], "relaxed_in": "r²SCAN", "starting_structure": "a measured one from the Crystallography Open Database"}, "values": {"formation_energy_with_its_atom_put_in_its_element_eV": 3.51, "the_same_with_no_atom_moved_eV": 3.67, "element_as": "rhombohedral Sb (space group R-3m)", "change_of_net_moment_muB": null}, "ground_state": {"method": "r²SCAN", "program": "dft", "energy_above_hull_meV_per_atom": 0, "magnetic_order": "none"}, "notes_on_the_results": {"notes": ["Relaxing moves the nearest atoms: 6 La by 0.18 Å inwards on average.", "A learned potential (PET-OMat) gave DFT its first guess, and found no other low minimum by pushing the atoms around this vacancy."]}, "run_times": {"this_property": ["The learned potential PET-OMat, relaxations of a supercell with a vacancy (59 atoms, 1 defect position): 24 s on 16 vCPUs (AMD EPYC).", "r²SCAN relaxation in a fixed cell, 2 runs (18 k-points): 16 s (60 atoms, 4 steps) and 33 s (59 atoms, 5 steps) on 16 vCPUs (AMD EPYC).", "r²SCAN single point, 3 runs: from 16 s (59 atoms, 18 k-points) to 66 s (59 atoms, 96 k-points) on 16 vCPUs (AMD EPYC), summing to 1.9 min.", "r²SCAN single point (30 atoms, 36 k-points): 58 s on 4 vCPUs (Intel Xeon).", "Together these used 55 vCPU-minutes.", "Its runs, timed or not, include those on the perfect crystal, but not any shared ones behind its element's energy."]}}